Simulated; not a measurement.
{"formula": "MnPd4In", "space_group": "C2/m", "property": "magnetic moments under pressure", "method": {"name": "r²SCAN, from cells of slightly less and more volume with the shape and atoms relaxed, at 0 K", "program": "dft", "known_error": "In our tests of r²SCAN on three strongly magnetic metals, the net moment's fall with pressure was within 12% of the measured one in two of them, but three times too small in YFe₂, and in 29 crystals whose d ln m/d ln V was 1 or more, another meta-GGA found no magnetic order in half, and typically differed by a factor of two in the rest."}, "notes": ["The remaining notes are on the crystal's structure and ground state.", "r²SCAN can give a metal moments that are too large, or that the real one lacks, and can choose the wrong order."], "values": {"log_moment_slope_with_log_volume": 0.26, "hydrostatic_bulk_modulus_GPa": 150}, "structure": {"cell": {"a": 9.085, "b": 3.754, "c": 5.826, "beta": 108.78}, "sites": [["Mn", "2a", 0, 0, 0], ["Pd", "4i", 0.3349, 0, 0.1626], ["Pd", "4i", 0.339, 0, 0.6748], ["In", "2c", 0, 0, 0.5]], "relaxed_in": "r²SCAN", "starting_structure": "a calculated one from the Alexandria database"}, "ground_state": {"method": "r²SCAN", "program": "dft", "energy_above_hull_meV_per_atom": 52, "magnetic_order": "antiferromagnetic"}, "notes_on_the_results": {"notes": ["With 2% less and more volume (steps of 0.02 in ln V), and the shape and atoms relaxed, in the same magnetic order, the pressure changes by +3.15 and −2.83 GPa, which is a bulk modulus of 150 GPa. Each 1% of volume changes a by 0.36%, b by 0.23% and c by 0.41%, and the angles too.", "The integral of the spin density's size, which is 0.82 μB per atom, changes by −0.53% when squeezed and by +0.50% when stretched, so d ln m/d ln V is 0.26."]}, "run_times": {"this_property": ["r²SCAN relaxation in a fixed cell, 9 runs (12 atoms, 432 k-points, spin-polarised): from 14 s (2 steps) to 65 s (3 steps) on 16 vCPUs, summing to 6.5 min."]}}